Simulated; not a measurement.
{"formula": "Cs2KTlO3", "space_group": "C2/m", "property": "orbital make-up of the electronic states", "method": {"name": "r²SCAN+rVV10, with Löwdin's projections of the states", "program": "our DFT code", "known_error": "In our tests on 61 crystals, our DFT code and VASP agreed within 0.05 eV on a centre and 1 point on a share nine times in ten, but another choice of orbitals often changes a share by 10 to 60% of itself, and typically moves a centre by 0.1 eV, or by 0.3 for an early metal's d and 0.7 for a metal's p."}, "notes": ["Our DFT code projects the states on free atoms' orbitals, made orthogonal by Löwdin's method, and our own script averages over energy, so counts and shares are approximate.", "A shell's centre is the mean energy of the middle 80% of its filled states, over all its element's atoms, and its marks are the means around their 10% and 90% points. Its count includes its share of the bonds, so a formally empty shell has one too.", "What a shell has below the lowest energy that is counted, as in the 2s bands of N, O and F, is left out, so its count can be short.", "Energies are from the valence-band top, and states are counted down to −12 eV, or −17 for Cs 5p, K 3p and Tl 6s. A shell may have gaps between its marks, so its centre is a mean and needn't be a level. Weight in a distant band can pull a mark far out, and the centre too.", "The shares of the highest filled and the lowest empty state are means over any states that are degenerate with them. Those within 0.3 eV can differ, since a flatter band nearby can outweigh that state.", "The empty d shell of Cs isn't projected on, so the other atoms' shares take in part of that weight.", "These states are calculated without spin–orbit coupling, which would split Cs 5p and Tl 6p.", "The remaining notes are on the crystal's structure and ground state.", "The gap in r²SCAN+rVV10 is typically 20 to 30% too narrow, by our tests."], "caution": "Some of these results are doubtful; see the notes after them.", "structure": {"cell": {"a": 7.121, "b": 11.52, "c": 8.081, "beta": 101.56}, "sites": [["Cs", "4g", 0, 0.2132, 0], ["Cs", "4i", 0.1494, 0, 0.3551], ["K", "4h", 0, 0.2797, 0.5], ["Tl", "4i", 0.3636, 0, 0.8144], ["O", "4i", 0.3223, 0, 0.0802], ["O", "8j", 0.2439, 0.1525, 0.6892]], "relaxed_in": "r²SCAN+rVV10", "starting_structure": "a calculated one, made by putting other elements into a structure from the Materials Project or the Crystallography Open Database and relaxing it with the learned potential PET-OMat"}, "values": {"filled_shells": {"Cs 5p": {"electrons_per_atom": 5.9, "centre_eV": -7.78, "lower_mark_eV": -8.4, "upper_mark_eV": -7.0}, "K 3p": {"electrons_per_atom": 6.0, "centre_eV": -12.31, "lower_mark_eV": -12.5, "upper_mark_eV": -12.1}, "Tl 6s": {"electrons_per_atom": 1.0, "centre_eV": -4.54, "lower_mark_eV": -9.3, "upper_mark_eV": -4.3}, "Tl 6p": {"electrons_per_atom": 0.9, "centre_eV": -2.11, "lower_mark_eV": -8.0, "upper_mark_eV": -1.0}, "O 2p": {"electrons_per_atom": 5.1, "centre_eV": -0.76, "lower_mark_eV": -3.0, "upper_mark_eV": -0.1}}, "shares_within_0.3_eV_of_the_valence_band_top_percent": {"O 2p": 92, "the rest": 7}, "shares_within_0.3_eV_of_the_conduction_band_bottom_percent": {"O 2p": 34, "Tl 6s": 13, "Tl 6p": 1, "the rest": 52}, "shares_of_the_highest_filled_state_percent": {"O 2p": 92, "the rest": 8}, "shares_of_the_lowest_empty_state_percent": {"O 2p": 30, "Tl 6s": 11, "Tl 6p": 1, "the rest": 58}}, "ground_state": {"method": "r²SCAN+rVV10", "program": "our DFT code", "energy_above_hull_meV_per_atom": 23, "magnetic_order": "none"}, "notes_on_the_results": {"notes": ["The highest energy at which Cs 5p holds most of the states is −6.80 eV, and the next band begins 2.05 eV above that. The highest energy at which K 3p holds most of the states is −12.05 eV, and the next band begins 2.00 eV above that.", "The rest of the states lies in shells that aren't named, such as most elements' outer s, or in no orbital, as between the atoms. At the conduction-band bottom it is so large that the named shells are a poor description. Most metals' empty p shells aren't projected on, so their neighbours' counts and shares take in part of that weight."]}, "run_times": {"this_property": ["Our DFT code, r²SCAN+rVV10 single point with density of states (14 atoms, 100 k-points, 700-point k-mesh for the density of states): 68 s on 16 vCPUs (Intel Xeon)."]}}